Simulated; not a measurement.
{"formula": "SrLaNi2As2", "space_group": "P-3m1", "property": "electric field gradients and quadrupole couplings", "method": {"name": "r²SCAN", "program": "our DFT code", "known_error": "In our tests on 74 crystals, 83 quadrupole couplings of various elements lay typically 10% from the measured ones, and within 25% four times in five, though small ones can be far off."}, "notes": ["The gradients are for atoms at rest. Vzz is the tensor's principal value of largest size. A coupling is the size of eQVzz/h, for the isotope's tabulated quadrupole moment Q (Stone, IAEA, INDC(NDS)-0833, 2021).", "The gradient at Ni is less sure than the known error says. In our repeats of gradients over 0.3 × 10²¹ V/m² that passed our other checks, our DFT code's and VASP's sizes differed by over a quarter at 17 of 48 sites of Ni and 12 of 44 of Ir, against 4% of all others."], "caution": "Some of these results are doubtful; see the notes after them.", "structure": {"cell": {"a": 4.113, "c": 8.621}, "sites": [["Sr", "1a", 0, 0, 0], ["La", "1b", 0, 0, 0.5], ["Ni", "2d", "1/3", "2/3", 0.2645], ["As", "2d", "1/3", "2/3", 0.7452]], "relaxed_in": "r²SCAN", "starting_structure": "a calculated one from the Open Quantum Materials Database"}, "values": {"sites": {"Sr": {"Vzz_1e21_V_per_m2": -3.47, "asymmetry": 0.0, "isotope": "87Sr", "quadrupole_coupling_size_MHz": 25.6, "highest_NQR_line_MHz": 4.27}, "La": {"Vzz_1e21_V_per_m2": -4.7, "asymmetry": 0.0, "isotope": "139La", "quadrupole_coupling_size_MHz": 23.4, "highest_NQR_line_MHz": 5.02}, "Ni": {"Vzz_1e21_V_per_m2": 3.5, "asymmetry": 0.0, "isotope": "61Ni", "quadrupole_coupling_size_MHz": 13.7, "highest_NQR_line_MHz": 6.85}, "As": {"Vzz_1e21_V_per_m2": -4.77, "asymmetry": 0.0, "Vzz_axis": "along c", "isotope": "75As", "quadrupole_coupling_size_MHz": 35.9, "highest_NQR_line_MHz": 17.9}}}, "ground_state": {"method": "r²SCAN", "program": "our DFT code", "energy_above_hull_meV_per_atom": 15, "magnetic_order": "none"}, "notes_on_the_results": {"notes": ["By Löwdin's projections, As's p orbital along the axis of Vzz holds 1.40 electrons, and the two across it 1.30 each on average. These counts move charge from anions to cations, so they compare only between sites with like neighbours, and to about 0.03 electron. In our tests an imbalance of under 0.2 electron followed the gradient poorly.", "At Sr, La and Ni, a coarser mesh of k-points may change the gradient by up to a quarter, or by 0.04 × 10²¹ V/m² where it is small."]}, "run_times": {"this_property": ["Our DFT code, r²SCAN single point with electric field gradients (6 atoms, 4,000 k-points): 22 s on 16 vCPUs (AMD EPYC).", "Our DFT code, r²SCAN single point with electric field gradients (6 atoms, 1,944 k-points): 36 s on 4 vCPUs (AMD EPYC).", "Our DFT code, r²SCAN single point (6 atoms, 882 k-points): 21 s on 4 vCPUs (AMD EPYC).", "Together these used 9.7 vCPU-minutes."]}}